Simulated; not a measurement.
{"compound": "Ga(C3H9OP)Cl3", "formula": "C3H9Cl3GaOP", "g_per_mol": 268.2, "ligands_with_charges_guessed_from_their_bond_lengths": {"C3H9OP": "CP(C)(C)=O, bound by 1 O", "Cl": "[Cl-], bound by 1 Cl"}, "crystal": "The start is a measured structure (Cheng Fei et al., 2007, Polyhedron 26 4147; COD 1528411). As it's used here, it's in Cc and is made of molecules, with 2 C3H9Cl3GaOP in a primitive cell.", "method": "Plane-wave PAW DFT in VASP 6.6.1, at 520 eV, without spin–orbit coupling. rev-vdW-DF2 relaxed the crystal, with its cell and in its starting symmetry unless a mode at Γ proved clearly unstable, and the free molecule. r²SCAN-D4, r²SCAN+rVV10 and, in all but the dearest crystals, PBE0-D4 are single points on those structures. The compound is taken to stay this crystal and to evaporate whole: melting, other crystal forms, the loss of a ligand and decomposition weren't calculated, so a value doesn't show that it can be sublimed. Each molecule is in a cube that keeps it over 9 Å from its images, with a dipole correction. The crystal's k-mesh is 3×3×2 for its energies, in a primitive cell of 6.5×6.5×12.3 Å. PBE0's exact exchange is cut off at 7 Å in both phases. No larger or smaller molecule was tried in the vapour. Every method shares rev-vdW-DF2's harmonic vibrations. The crystal has no thermal expansion or disorder, which overstates the entropy of sublimation and the pressure. The gas is ideal, with one conformer and any mirror image. Above its melting point the real pressure is the liquid's, which is lower. The vibrations come from finite differences, of 0.015 Å in the gas and 0.015 Å in the crystal, in a cell of 144 atoms at one k-point, with Phonopy and no dipole–dipole correction. Imaginary modes count as real, and none as under 8 cm⁻¹. By our own approximation, each group that can turn has a weak further spring, so that its entropy tends to a free rotor's and doesn't grow without limit.", "known_errors": ["In a check against measurements, rev-vdW-DF2 met our marks for enthalpies and temperatures, but missed our mark for changes between like compounds. They're mostly halides, carbonyls, cyclopentadienyls and β-diketonates, with no amide or alkoxide. Some vibrations, single points and gases' shapes were redone after its first scores.", "On 69 measured crystals the enthalpy's mean error was 13% in rev-vdW-DF2, 13% in r²SCAN-D4, 19% in r²SCAN+rVV10 and 11% in PBE0-D4, with biases of +8%, +3%, +17% and +3%. Part of that is the measurements', as two of one compound differ by 13% on average, in the 39 that have several. In rev-vdW-DF2 the change between 92 like pairs was off by 14 kJ/mol (81% of its mean size), with the right sign in 40 of the 53 changes of 10 kJ/mol or more.", "On 29, the kelvins at which a measured pressure is reached were off by 8%, 12%, 8% and 12%, in that order of methods, and the pressures by a mean 1.0, 1.6, 1.0 and 1.7 powers of ten. For the 16 metal-organics, hypothetical packings included, log10 of the calculated pressure over the measured one averaged +1.2, +1.9, +0.1 and +2.4, and 9 M(acac)3's entropies of sublimation were 12 to 20% too high, which r²SCAN+rVV10's high enthalpies offset.", "Hypothetical packings were off by 24% in 25 enthalpies and 15% in 6 temperatures, in rev-vdW-DF2. The worst temperature, ZrBr4's, was off by -44%.", "A second DFT program, our DFT code, repeated 44 early crystals' static energies on the same structures. It differed by a mean 1.5% in r²SCAN+rVV10, but was always lower in rev-vdW-DF2: by 4 to 7% for compounds with carbon, and by up to 18% for halides.", "In small crystals, 680 eV (six tested) or finer grids (five) moved the static energies by 0.6% at most. Another 3 Å on the least vacuum and the mesh's least repeat (eleven) moved them by up to 0.3%, or 2% in SbI3. A larger cell for the vibrations moved six crystals' entropies by up to 1.6%, and their lowest optical modes by up to 7%, but in 39 whose first cell had forces of over 0.04 eV/Å it moved the entropy by up to 6%, and in 17 of those a low mode by 10 to 58%. ", "For a random 30 early molecules of over 35 atoms, a longer search of the gas's shapes, from another seed, gained at most 0.6 kJ/mol (0.3% of the static energy). "], "spin": {"net_unpaired_electrons": "0", "about": "No other spin of the crystal's own molecule was calculated."}, "sublimation": [{"change": "Ga(C3H9OP)Cl3, crystal → Ga(C3H9OP)Cl3, gas", "static_energy_kJ_per_mol": {"rev-vdW-DF2": 123.1, "r²SCAN-D4": 119.3, "r²SCAN+rVV10": 124.5, "PBE0-D4": 128.8, "range": "9.5 kJ/mol, 8% of their mean size"}, "enthalpy_at_298_K_kJ_per_mol": {"rev-vdW-DF2": 119.0, "r²SCAN-D4": 115.2, "r²SCAN+rVV10": 120.5, "PBE0-D4": 124.8, "range": "9.6 kJ/mol, 8% of their mean size"}, "entropy_at_298_K_and_1_bar_J_per_mol_K": 207, "zero_point_change_kJ_per_mol": -1.7}], "vapour_pressure_over_the_crystal": {"°C": [25, 125, 175, 225], "log10_Pa": {"r²SCAN-D4": [-4.4, 0.7, 2.3, 3.6], "r²SCAN+rVV10": [-5.3, 0.0, 1.7, 3.1], "PBE0-D4": [-6.0, -0.6, 1.2, 2.6]}, "K_at_which_it_is_133_Pa_(1_Torr)": {"rev-vdW-DF2": 456, "r²SCAN-D4": 441, "r²SCAN+rVV10": 462, "PBE0-D4": 479, "range": "38 K, 8% of their mean size"}}, "parts_of_the_first_static_energy_kJ_per_mol": {"parting_the_rigid_molecules_in_rev-vdW-DF2": 147.1, "their_relaxing_in_the_gas_in_rev-vdW-DF2": -24.0, "the_D4_term_of_r²SCAN-D4": 46.6, "the_D4_term_of_PBE0-D4": 84.2}, "in_rev-vdW-DF2": {"mean_bonds_Å": {"measured": {"Ga–Cl": 2.16, "Ga–O": 1.828}, "relaxed_crystal": {"Ga–Cl": 2.188, "Ga–O": 1.862}, "gas": {"Ga–Cl": 2.172, "Ga–O": 1.94}}, "crystal": {"density_g_per_cm3": 1.807, "short_contacts_between_molecules_Å": {"Cl···H": 2.69, "Cl···C": 3.6, "Cl···O": 3.4, "Ga···Cl": 4.24}, "lowest_optical_modes_at_Γ_cm-1": "23 36 39 52 53 53 61 66 69 75 78 85", "space_group": "Cc", "hall_symbol": "C -2yc", "cell_Å_and_degrees": [8.161, 10.175, 12.349, 90.0, 105.98, 90.0], "fractional_sites": "Ga 0.2905 0.7512 0.0189; Cl 0.4882 0.7663 0.1792; Cl 0.6146 0.0916 0.0289; Cl 0.1518 0.9358 0.9745; P 0.4810 0.7559 0.8204; O 0.3916 0.7022 0.9070; C 0.7043 0.7804 0.8843; C 0.3934 0.9090 0.7598; C 0.4521 0.6348 0.7116; H 0.2616 0.1896 0.9268; H 0.7678 0.8066 0.8192; H 0.7219 0.8612 0.9457; H 0.4624 0.9410 0.6993; H 0.2575 0.8968 0.7156; H 0.4098 0.9836 0.8265; H 0.5097 0.5415 0.7484; H 0.5114 0.6673 0.6462; H 0.8146 0.1200 0.6738"}, "gas": {"Ga(C3H9OP)Cl3": {"search": "The learned potential OrbMol-v2 relaxed 16 shaken starts, with any groups turned, and no other isomer tried. DFT relaxed the shape that it has in the crystal's start, and the potential's lowest. They ended within 0.3 kJ/mol.", "ligand_atoms_at_bonding_distance": "Ga has 3 Cl and 1 O", "dipole_D": 10.49, "symmetry_within_0.3_Å": {"symmetry_number": 1, "is_chiral": true}, "lowest_modes_cm-1": "39 47 75 103 110 132 144 149 161 194 196 202", "structure_Å": "Ga -0.408 -0.613 0.568; Cl -1.829 0.774 1.450; Cl 0.438 -2.100 1.870; Cl -1.095 -1.361 -1.378; P 1.246 1.458 -1.138; O 1.078 0.532 0.073; C -0.281 2.282 -1.612; C 1.861 0.562 -2.571; C 2.450 2.722 -0.708; H -0.688 2.816 -0.741; H -0.093 2.989 -2.433; H -1.011 1.524 -1.933; H 2.014 1.242 -3.422; H 2.814 0.078 -2.311; H 1.126 -0.212 -2.837; H 3.391 2.236 -0.413; H 2.069 3.305 0.143; H 2.634 3.393 -1.560"}}}, "run_times": ["r²SCAN single point on a molecule, to choose its spin, in VASP (18 atoms): 51 s on 16 vCPUs (AMD EPYC).", "rev-vdW-DF2 relaxation of a crystal and its cell in VASP (36 atoms): 248 s on 16 vCPUs (AMD EPYC).", "rev-vdW-DF2 force constants of a crystal by finite differences in VASP, 2 runs (144 atoms): 4,711 to 5,488 s each on 16 vCPUs (AMD EPYC).", "phonons and free energies from the force constants, in Phonopy (36 atoms): 5 s on 4 vCPUs (Intel Xeon).", "single points on a crystal, up to r²SCAN+rVV10, in VASP (36 atoms): 194 s on 16 vCPUs (AMD EPYC).", "single points on a crystal, up to PBE0, in VASP (36 atoms): 2,280 s on 16 vCPUs (AMD EPYC).", "rev-vdW-DF2 single point on a molecule in its crystal's shape, in VASP (18 atoms): 81 s on 16 vCPUs (Intel Xeon).", "a search of a molecule's shapes, with the learned potential OrbMol-v2 (18 atoms): 22 s on 8 vCPUs (AMD EPYC).", "rev-vdW-DF2 relaxation of a molecule in VASP, 2 runs (18 atoms): 200 to 584 s each on 16 vCPUs (AMD EPYC).", "rev-vdW-DF2 force constants of a molecule by finite differences in VASP, 2 runs (18 atoms): 1,481 to 1,552 s each on 16 vCPUs (AMD EPYC, Intel Xeon).", "single points on a molecule, up to r²SCAN+rVV10, in VASP (18 atoms): 422 s on 16 vCPUs (AMD EPYC).", "single points on a molecule, up to PBE0, in VASP (18 atoms): 101 s on 16 vCPUs (Intel Xeon)."]}